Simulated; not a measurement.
{"formula": "ScBO3", "space_group": "R-3c", "property": "point defect", "of": {"defect": "interstitial O"}, "method": {"name": "HSE06 supercell at one k-point, with the atoms held where r²SCAN left them after a search in PBEsol, and corrected for its size", "program": "VASP 6.6.1, with our DFT code for the band gap and the permittivities, and pydefect 0.10.1 for the correction", "known_error": "This sort of defect wasn't checked systematically, but donors' levels deeper than 0.1 eV were 0.3 eV from measured ones on average, and anion vacancies' 0.5 eV."}, "notes": ["Charges from +2 to −2 were calculated, in a supercell of 80 atoms whose images lie 9.5 Å apart. There, at one mean-value k-point, away from Γ, VASP relaxed 16 defect structures with PBEsol, and then, with r²SCAN, the best at each charge that the defect held. A relaxation stops, often at its first step in the second functional, once it is predicted to gain under 4 meV more in the first or 8 meV in the second, and that gain is counted. One that runs out of steps may have up to 50 meV left. The size correction (after Kumagai and Oba) uses a static permittivity of 12.6 to 13.4 by axis.", "Each charge's spin was chosen in PBEsol, at a k-point that splits degenerate levels, so a higher one may be the true one. Only its likeliest places were calculated, so a lower one may have been missed. Only the nearest neighbours are listed, so longer bonds may be left out.", "The remaining notes are on the crystal's structure and ground state.", "The gap in r²SCAN is typically 20 to 30% too narrow, by our tests."], "caution": "Some of these results are doubtful; see the notes after them.", "structure": {"cell": {"a": 4.763, "c": 15.302}, "sites": [["Sc", "6b", 0, 0, 0], ["B", "6a", 0, 0, 0.25], ["O", "18e", 0.2893, 0, 0.25]], "relaxed_in": "r²SCAN", "starting_structure": "a measured one from the Crystallography Open Database"}, "values": {"host_band_gap_eV": 6.3, "stable_charges": [1, 0, -2], "transition_levels": [{"charges": "+1/0", "above_valence_band_eV": 0.91, "below_conduction_band_eV": 5.39}, {"charges": "0/-2", "above_valence_band_eV": 2.72, "below_conduction_band_eV": 3.58}]}, "ground_state": {"method": "r²SCAN", "program": "our DFT code", "energy_above_hull_meV_per_atom": 0, "magnetic_order": "none"}, "notes_on_the_results": {"notes": ["VASP then ran HSE06 on five of the defect's structures and on the perfect cell, with the atoms held. Those are the states that were stable in r²SCAN or might become so, and the hybrid hasn't tested any other charge. The valence-band top is the perfect cell's highest level, moved by r²SCAN's step from its k-point to the true top, and the gap of 6.3 eV is HSE06's by our DFT code.", "As the Fermi level rises through the gap, the defect's charge goes from +1 to 0, then −2. (+1/0) lies 0.91 eV above the valence-band top and 5.39 eV below the conduction-band bottom. (0/−2) lies 2.72 eV above the valence-band top and 3.58 eV below the conduction-band bottom. It takes more than one electron at once (negative U), and there the charge −1 lies 0.36 eV higher.", "Counting from the valence-band top, the study from r²SCAN's energies, in the same gap, has (+2/+1) at 0.41 eV; (+1/0) at 1.12 eV; (0/−2) at 2.54 eV.", "At a charge of −2, it has 1 B at 1.45 Å and 2 Sc at 2.12 to 2.17 Å, and one O atom has moved 0.9 Å away from it. At a charge of 0, it has 1 B at 1.39 Å, 1 O at 1.44 Å and 1 Sc at 2.15 Å, and one O atom has moved 0.8 Å away from it. At a charge of +1, with one unpaired electron and 74% of the atoms' spin on two O, it has 1 O at 1.37 Å and 1 B at 1.49 Å.", "At a charge of +1, HSE06 leaves a force of 1.6 eV/Å, net of any in the perfect cell, on an atom, so that state might gain up to some tenths of an eV by relaxing.", "HSE06 often makes so wide a gap too narrow, by a few tenths of an eV or, in the widest, by over 2 eV, so levels may lie further from one edge or both than is given, and one just inside the true gap may be missed."]}, "run_times": {"this_property": ["Our DFT code, r²SCAN single point (10 atoms, 108 k-points): 5 s on 4 vCPUs (AMD EPYC).", "Our DFT code, HSE06 single point with band energies (10 atoms, 4×4×4 k-mesh, bands at 1 k-point): 11 s on 16 vCPUs (AMD EPYC).", "Our DFT code, r²SCAN single point with band energies (10 atoms, 196 k-points, bands at 4 k-points): 7 s on 4 vCPUs (AMD EPYC).", "Our DFT code, r²SCAN DFPT Γ-point phonons, permittivity and Born charges with their ground state (10 atoms, 108 k-points, further k-points of its own for the field's response): 11 s on 16 vCPUs (AMD EPYC).", "pydefect, finite-size charge corrections, 19 runs: 2 to 4 s each on 4 vCPUs, summing to 59 s.", "Its runs, timed or not, include those on the perfect crystal, and the semilocal search for the defect's structures."]}}